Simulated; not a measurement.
{"formula": "Ce2PS", "space_group": "I4_1/amd", "property": "orbital make-up of the electronic states", "method": {"name": "r²SCAN, with Löwdin's projections of the states", "program": "our DFT code", "known_error": "In our tests on 61 crystals, our DFT code and VASP agreed within 0.05 eV on a centre and 1 point on a share nine times in ten, but another choice of orbitals often changes a share by 10 to 60% of itself, and typically moves a centre by 0.1 eV, or by 0.3 for an early metal's d and 0.7 for a metal's p."}, "notes": ["Our DFT code projects the states on free atoms' orbitals, made orthogonal by Löwdin's method, and our own script averages over energy, so counts and shares are approximate.", "A shell's centre is the mean energy of the middle 80% of its filled states, over all its element's atoms, and its marks are the means around their 10% and 90% points. Its count includes its share of the bonds, so a formally empty shell has one too.", "Energies are from the Fermi level, and states are counted down to −12 eV, or −17 for Ce 5d, P 3p and S 3p. A shell may have gaps between its marks, so its centre is a mean and needn't be a level. Weight in a distant band can pull a mark far out, and the centre too.", "Densities of states are of both spins, and are converged to about 5%, except beside narrow peaks and in dips. Those at the Fermi level are averaged over about 0.1 eV, so beside a steep edge they take in its tail.", "The rest of the states lies in shells that aren't named, such as most elements' outer s, or in no orbital, as between the atoms. Most metals' empty p shells aren't projected on, so their neighbours' counts and shares take in part of that weight.", "The d shell of Ce is wide enough to take in part of the neighbours' states, so its weight in the filled states and at the Fermi level can be too high.", "These states are calculated without spin–orbit coupling, which would split Ce 4f.", "The remaining notes are on the crystal's structure and ground state.", "r²SCAN leaves the 4f electron of trivalent Ce at the Fermi level, which can make an insulator a metal. A partly filled 4f shell has several states in r²SCAN, and a calculation can end in one that is up to 0.1 eV per atom above the lowest.", "r²SCAN can give a metal moments that are too large, or that the real one lacks, and can choose the wrong order."], "caution": "The crystal's structure or ground state is in some doubt; see the notes after the results.", "values": {"filled_shells": {"Ce 5d": {"electrons_per_atom": 2.0, "centre_eV": null, "lower_mark_eV": null, "upper_mark_eV": -0.5}, "Ce 4f": {"electrons_per_atom": 1.2, "centre_eV": -0.52, "lower_mark_eV": -2.2, "upper_mark_eV": -0.2}, "P 3p": {"electrons_per_atom": 3.8, "centre_eV": -2.72, "lower_mark_eV": -3.5, "upper_mark_eV": -2.1}, "S 3p": {"electrons_per_atom": 4.5, "centre_eV": -4.47, "lower_mark_eV": -5.1, "upper_mark_eV": -3.7}}, "states_at_the_fermi_level_per_eV_per_atom": 0.52, "mean_states_per_eV_per_atom_in_ranges_from_the_fermi_level": {"−1.5 to 0 eV": 0.5, "−0.3 to 0 eV": 0.55, "0 to 0.3 eV": 0.69, "0 to 1.5 eV": 2.95}, "shares_at_the_fermi_level_percent": {"Ce 5d": 49, "Ce 4f": 43, "P 3p": 3, "S 3p": 1, "the rest": 3}, "states_at_the_fermi_level_per_eV_per_atom_of_its_element": {"Ce 5d": 0.51, "Ce 4f": 0.45, "P 3p": 0.057, "S 3p": 0.03}}, "structure": {"origin_choice": 2, "cell": {"a": 5.879, "c": 11.773}, "sites": [["Ce", "8e", 0, 0.25, 0.1226], ["P", "4a", 0, 0.75, 0.125], ["S", "4b", 0, 0.25, 0.375]], "relaxed_in": "r²SCAN", "starting_structure": "a calculated one, made by putting other elements into a structure from the Materials Project or the Crystallography Open Database and relaxing it with the learned potential PET-OMat"}, "ground_state": {"method": "r²SCAN", "program": "our DFT code", "energy_above_hull_meV_per_atom": 0, "magnetic_order": "antiferromagnetic", "kind_of_order_is_decided_in_this_method": false}, "notes_on_the_results": {"notes": ["Part of Ce 5d lies far down, among the s bands, which pull its lower mark down to −9.2 eV, and can pull its centre too, which comes out at −3.39 eV, so neither is given as a value.", "Within 1.5 eV of the Fermi level the density of states, per eV and atom and averaged over about 0.1 eV, is highest (6.39) at the upper end of that range. Unaveraged, it is under 0.002, as in a gap or a very light band, from about −1.63 to −1.38 eV.", "The remaining notes are on the crystal's structure and ground state.", "The magnetic order is undecided, since the lowest states are too close to rank with confidence."]}, "run_times": {"this_property": ["Our DFT code, r²SCAN single point with density of states (8 atoms, 7×7×7 k-mesh, 13×13×13 k-mesh for the density of states, spin-polarised): 97 s on 16 vCPUs (Intel Xeon)."]}}